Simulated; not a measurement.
{"formula": "RbGaAs2O7", "space_group": "P-1", "property": "refractive index and optical absorption", "method": {"name": "r²SCAN by independent particles, moved to HSE06's gap, without excitons, local fields, phonons or spin–orbit coupling", "program": "dft", "known_error": "In our tests on 54 crystals with direct gaps over 1.2 eV, it missed the refractive index measured below the gap by 3% on average, while Abbe numbers were about a quarter too high, and absorption near the edge was often only half the measured."}, "notes": ["The remaining notes are on the crystal's structure and ground state.", "The gap in r²SCAN is typically 20 to 30% too narrow, by our tests."], "values": {"refractive_index_at_long_wavelengths": 1.7, "electronic_permittivity": 2.9, "refractive_index_at_589_nm": 1.72, "refractive_index_at_589_nm_by_polarisation": {"at 46° from b": 1.71, "at 29° from a": 1.72, "at 47° from b": 1.74}, "birefringence_at_long_wavelengths": 0.031, "birefringence_at_589_nm": 0.032, "abbe_number": 50, "onset_of_direct_absorption_at_1_per_μm_eV": 5.53, "onset_above_band_gap_eV": 0.54, "onset_of_direct_absorption_at_10_per_μm_eV": 6.26, "direct_absorption_at_589_nm_per_μm": 0, "efficiency_of_an_ideal_solar_cell_0.5_μm_thick_by_direct_absorption_percent": 0.0}, "structure": {"cell": {"a": 6.347, "b": 6.434, "c": 8.316, "alpha": 96.31, "beta": 103.6, "gamma": 103.48}, "sites": [["Rb", "1a", 0, 0, 0], ["Rb", "1b", 0, 0, 0.5], ["Ga", "2i", 0.3764, 0.6868, 0.2268], ["As", "2i", 0.1761, 0.4698, 0.8123], ["As", "2i", 0.489, 0.2433, 0.3351], ["O", "2i", 0.0879, 0.6826, 0.2744], ["O", "2i", 0.218, 0.6481, 0.9842], ["O", "2i", 0.2298, 0.6255, 0.6551], ["O", "2i", 0.321, 0.3739, 0.2241], ["O", "2i", 0.3318, 0.2918, 0.8222], ["O", "2i", 0.4294, 0.9974, 0.2216], ["O", "2i", 0.4609, 0.2447, 0.529]], "relaxed_in": "r²SCAN", "starting_structure": "a guess, made by putting other elements into another crystal's structure, and relaxing or resizing it with learned potentials"}, "ground_state": {"method": "r²SCAN", "program": "dft", "energy_above_hull_meV_per_atom": 0, "magnetic_order": "none"}, "notes_on_the_results": {"notes": ["Every transition is moved up by 1.23 eV, which makes the least direct gap 5.07 eV, as in HSE06. The band gap in HSE06 is 5.00 eV, and without phonons nothing is absorbed between the two.", "The transition across r²SCAN's least direct gap, at Γ, is forbidden or nearly so: its Kane energy 2|p|²/m is under 0.01 eV. The first transition at that point whose mean Kane energy is 1 eV or more lies 0.72 eV higher.", "Direct absorption that is under 1 per μm, but can still matter in a thick piece, begins at the least direct gap of 5.07 eV.", "Some polarisation reaches 1 per μm at 5.43 eV, and at 5.68 eV all of them do, a spread of 0.25 eV. The first polarisation lies at 29° from b and the last nearly perpendicular to the ab plane, 70° apart.", "Up to 12 eV, the mean ε₂, smoothed by 0.1 eV, has peaks of 2.2 at 8.1 eV and 3.0 at 11.6 eV.", "The onsets share the error of HSE06's gap. In our tests on crystals other than halides to which it gave 4 to 6 eV, HSE06 missed 14 measured band gaps by 0.4 eV on average, nearly always too narrow, and 28 edges of absorption by as much, either way."]}, "run_times": {"this_property": ["HSE06 single point with band energies (22 atoms, 18 k-points, bands at 6 k-points): 25 s on 16 vCPUs (Intel Xeon).", "r²SCAN single point with independent-particle optics (22 atoms, 60 k-points, 162 bands, k·p interpolation between the k-points): 20 s on 16 vCPUs (AMD EPYC).", "r²SCAN single point with independent-particle optics (22 atoms, 60 k-points, 1 k-point for the optics, 39 empty bands): 9 s on 16 vCPUs (AMD EPYC).", "Together these used 14 vCPU-minutes."]}}